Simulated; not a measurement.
{"formula": "Ca2RhHfO6", "space_group": "P2_1/c", "property": "phonon spectrum", "method": {"name": "harmonic phonons by finite displacements in r²SCAN", "program": "The DFT code for the forces and phonopy 4.13 for the interpolation, with our own scripts for the force constants and sums", "known_error": "In our tests on crystals that r²SCAN makes magnetic metals, the highest optical frequency at Γ, without any longitudinal shift, was typically 4% from the measured one and at worst 19% (12 crystals), but it gave a stable ferromagnet (hcp Co) a large imaginary mode in two programs."}, "notes": ["The force constants are from frozen waves at 8 distinct wavevectors, on a superlattice that is at least 10 Å across.", "The electrons are smeared by 0.15 eV, which weakens any anomaly that comes from the Fermi surface.", "The sums over the modes are given whether or not the crystal survives to each temperature, and leave out anharmonicity, thermal expansion, the electrons' part and the spins' part.", "The k-points can move a metal's low modes far: in our tests a denser mesh raised one by half in one metal, and made a large imaginary one real in another.", "The spectrum is that of this magnetic state, and weak moments that the real metal lacks could hide an instability.", "An instability that the Fermi surface causes between the calculated wavevectors could be missed, as could a weak one to a uniform strain.", "The Debye temperature is that of a Debye spectrum with the same mean frequency, and can lie far from the usual one, which rests on the sound waves.", "The dispersion's lines are in the reciprocal axes of the conventional cell, and run from Γ up to the wave that doubles the primitive cell. A point with * is interpolated, which is least sure for the lowest branches, and can make a real mode imaginary.", "Wavevectors q are in the reciprocal axes of the conventional cell.", "The values leave out spin–orbit coupling.", "The remaining notes are on the crystal's structure and ground state.", "Without a U, r²SCAN can turn an insulating oxide or halide with moments into a metal.", "The magnetic orders were compared without spin–orbit coupling, which is strong on Rh, and can change which is lowest.", "r²SCAN can give a metal moments that are too large, or that the real one lacks, and can choose the wrong order."], "caution": "Some of these results are doubtful; see the notes after them.", "values": {"has_imaginary_modes": false, "highest_frequency_cm-1": 775, "optical_frequencies_at_gamma_cm-1": [91, 104, 132, 139, 152, 155, 170, 172, 173, 173, 178, 185, 199, 207, 209, 215, 216, 220, 224, 232, 239, 249, 262, 276, 277, 279, 292, 305, 308, 316, 318, 336, 339, 349, 369, 375, 385, 403, 404, 407, 409, 409, 414, 443, 447, 522, 531, 542, 548, 558, 563, 563, 572, 586, 613, 751, 774], "frequencies_at_zone_boundary_cm-1": {"q = (0, 0, 1/2)": [64, 64, 74, 74, 132, 132, 137, 137, 161, 161, 174, 174, 182, 182, 188, 188, 194, 194, 209, 209, 220, 220, 245, 245, 257, 257, 271, 271, 282, 282, 299, 299, 327, 327, 333, 333, 357, 357, 377, 377, 398, 398, 410, 410, 429, 429, 433, 433, 534, 534, 538, 538, 555, 555, 580, 580, 611, 611, 770, 770], "q = (1/2, 0, 0)": [84, 87, 98, 111, 120, 124, 129, 141, 144, 159, 170, 172, 173, 183, 195, 200, 201, 207, 209, 220, 225, 228, 236, 242, 248, 251, 255, 256, 274, 278, 287, 309, 316, 336, 341, 348, 358, 367, 374, 374, 390, 392, 392, 401, 413, 414, 470, 474, 517, 522, 552, 553, 588, 589, 593, 596, 606, 607, 773, 774], "q = (1/2, 0, 1/2)": [87, 87, 99, 99, 115, 115, 141, 141, 150, 150, 163, 163, 178, 178, 193, 193, 211, 211, 216, 216, 221, 221, 241, 241, 250, 250, 256, 256, 282, 282, 301, 301, 333, 333, 345, 345, 367, 367, 369, 369, 377, 377, 402, 402, 447, 447, 450, 450, 528, 528, 559, 559, 568, 568, 595, 595, 602, 602, 768, 768], "q = (1/2, 1/2, 1/2)": [88, 88, 90, 90, 137, 137, 145, 145, 145, 145, 154, 154, 159, 159, 193, 193, 198, 198, 214, 214, 228, 228, 244, 244, 246, 246, 266, 266, 290, 290, 307, 307, 333, 333, 351, 351, 359, 359, 376, 376, 387, 387, 406, 406, 443, 443, 447, 447, 541, 541, 556, 556, 561, 561, 563, 563, 609, 609, 758, 758], "q = (0, 1/2, 1/2)": [90, 90, 107, 107, 123, 123, 125, 125, 147, 147, 184, 184, 188, 188, 194, 194, 212, 212, 216, 216, 224, 224, 234, 234, 246, 246, 258, 258, 285, 285, 290, 290, 335, 335, 339, 339, 360, 360, 367, 367, 401, 401, 402, 402, 426, 426, 461, 461, 527, 527, 552, 552, 580, 580, 595, 595, 604, 604, 775, 775], "q = (0, 1/2, 0)": [92, 92, 99, 99, 119, 119, 141, 141, 149, 149, 174, 174, 181, 181, 186, 186, 193, 193, 217, 217, 233, 233, 237, 237, 251, 251, 270, 270, 284, 284, 299, 299, 332, 332, 335, 335, 353, 353, 377, 377, 400, 400, 410, 410, 426, 426, 453, 453, 537, 537, 555, 555, 563, 563, 597, 597, 597, 597, 769, 769], "q = (1/2, 1/2, 0)": [99, 99, 103, 103, 114, 114, 142, 142, 148, 148, 155, 155, 169, 169, 189, 189, 210, 210, 216, 216, 222, 222, 230, 230, 255, 255, 269, 269, 287, 287, 305, 305, 324, 324, 344, 344, 366, 366, 375, 375, 388, 388, 398, 398, 433, 433, 463, 463, 537, 537, 554, 554, 561, 561, 593, 593, 617, 617, 760, 760]}, "dispersion_cm-1": {"(ζ, 0, 0)": {"ζ = 0": [0, 0, 0, 91, 104, 132, 139, 152, 155, 171, 172, 173, 173, 178, 185, 199, 207, 209, 215, 216, 220, 224, 232, 239, 249, 262, 276, 277, 279, 292, 305, 308, 316, 318, 336, 339, 349, 369, 375, 385, 403, 404, 407, 409, 409, 414, 443, 447, 522, 531, 542, 548, 558, 563, 563, 572, 586, 613, 751, 774], "ζ = 1/4*": [68, 72, 87, 104, 107, 124, 140, 147, 150, 159, 163, 169, 171, 183, 188, 191, 195, 210, 214, 220, 222, 232, 235, 243, 252, 255, 264, 272, 275, 283, 287, 310, 329, 334, 335, 345, 352, 367, 372, 379, 386, 386, 398, 411, 413, 437, 446, 458, 512, 538, 550, 550, 570, 571, 585, 585, 593, 610, 764, 773], "ζ = 1/2": [84, 87, 98, 111, 120, 124, 129, 141, 144, 159, 170, 172, 173, 183, 195, 200, 201, 207, 209, 220, 225, 228, 236, 242, 248, 251, 255, 256, 274, 278, 287, 309, 316, 336, 341, 348, 358, 367, 374, 374, 390, 392, 392, 401, 413, 414, 470, 474, 517, 522, 552, 553, 588, 589, 593, 596, 606, 607, 773, 774]}, "(0, ζ, 0)": {"ζ = 0": [0, 0, 0, 91, 104, 132, 139, 152, 155, 171, 172, 173, 173, 178, 185, 199, 207, 209, 215, 216, 220, 224, 232, 239, 249, 262, 276, 277, 279, 292, 305, 308, 316, 318, 336, 339, 349, 369, 375, 385, 403, 404, 407, 409, 409, 414, 443, 447, 522, 531, 542, 548, 558, 563, 563, 572, 586, 613, 751, 774], "ζ = 1/4*": [54, 55, 95, 103, 105, 120, 136, 154, 157, 158, 163, 169, 177, 178, 182, 196, 198, 205, 212, 218, 225, 228, 234, 246, 251, 263, 270, 277, 281, 286, 295, 318, 320, 326, 332, 334, 348, 364, 380, 381, 399, 405, 407, 408, 411, 425, 449, 451, 523, 539, 553, 553, 562, 562, 572, 586, 589, 609, 759, 773], "ζ = 1/2": [92, 92, 99, 99, 119, 119, 141, 141, 149, 149, 174, 174, 181, 181, 186, 186, 193, 193, 217, 217, 233, 233, 237, 237, 251, 251, 270, 270, 284, 284, 299, 299, 332, 332, 335, 335, 353, 353, 377, 377, 400, 400, 410, 410, 426, 426, 453, 453, 537, 537, 555, 555, 563, 563, 597, 597, 597, 597, 769, 769]}, "(0, 0, ζ)": {"ζ = 0": [0, 0, 0, 91, 104, 132, 139, 152, 155, 171, 172, 173, 173, 178, 185, 199, 207, 209, 215, 216, 220, 224, 232, 239, 249, 262, 276, 277, 279, 292, 305, 308, 316, 318, 336, 339, 349, 369, 375, 385, 403, 404, 407, 409, 409, 414, 443, 447, 522, 531, 542, 548, 558, 563, 563, 572, 586, 613, 751, 774], "ζ = 1/4*": [35, 40, 75, 84, 97, 134, 146, 146, 156, 165, 171, 179, 180, 180, 188, 192, 196, 203, 206, 216, 219, 225, 231, 252, 254, 263, 265, 279, 280, 285, 299, 303, 323, 326, 332, 336, 351, 370, 371, 387, 395, 397, 402, 417, 421, 424, 438, 440, 524, 533, 540, 550, 553, 558, 577, 579, 592, 615, 758, 774], "ζ = 1/2": [64, 64, 74, 74, 132, 132, 137, 137, 161, 161, 174, 174, 182, 182, 188, 188, 194, 194, 209, 209, 220, 220, 245, 245, 257, 257, 271, 271, 282, 282, 299, 299, 327, 327, 333, 333, 357, 357, 377, 377, 398, 398, 410, 410, 429, 429, 433, 433, 534, 534, 538, 538, 555, 555, 580, 580, 611, 611, 770, 770]}}, "density_of_states": {"bin_width_cm-1": 40, "percent_of_modes": [0, 1, 7, 9, 11, 11, 9, 6, 8, 9, 6, 4, 0, 7, 7, 3, 0, 0, 0, 3]}, "mean_frequency_cm-1": 327, "mean_frequency_by_element_cm-1": {"Ca": 201, "Rh": 269, "Hf": 155, "O": 407}, "debye_temperature_of_the_mean_frequency_K": 627, "widest_gap_cm-1": 134, "branch_groups": [{"branches": 48, "range_cm-1": [0, 474], "kinetic_energy_percent": {"O": 51, "Ca": 25, "Hf": 12, "Rh": 12}}, {"branches": 10, "range_cm-1": [511, 617], "kinetic_energy_percent": {"O": 96}}, {"branches": 2, "range_cm-1": [751, 775], "kinetic_energy_percent": {"O": 97}}], "zero_point_energy_meV_per_atom": 60.7, "vibrational_free_energy_meV_per_atom": {"50 K": 61, "100 K": 59, "200 K": 50, "298 K": 33, "600 K": -56, "1000 K": -231}, "vibrational_entropy_J_per_K_mol_atoms": {"50 K": 0.9, "100 K": 4.5, "200 K": 12.9, "298 K": 20.2, "600 K": 35.5, "1000 K": 47.8}, "isochoric_heat_capacity_J_per_K_mol_atoms": {"50 K": 2.5, "100 K": 8.3, "200 K": 16.2, "298 K": 19.9, "600 K": 23.4, "1000 K": 24.4}, "isochoric_specific_heat_at_298_K_J_per_g_K": 0.435, "mean_on_site_force_constant_N_per_m": {"Ca": 107, "Rh": 548, "Hf": 315, "O": 180}, "rms_displacement_along_one_axis_at_298_K_Å": {"Ca": 0.083, "Rh": 0.049, "Hf": 0.056, "O": 0.08}, "rms_displacement_along_one_axis_at_0_K_Å": {"Ca": 0.049, "Rh": 0.028, "Hf": 0.027, "O": 0.057}, "rms_displacement_by_axis_at_298_K_Å": {"Ca": {"a": 0.083, "b": 0.079, "c": 0.086}, "Rh": {"a": 0.05, "b": 0.049, "c": 0.049}, "Hf": {"a": 0.058, "b": 0.055, "c": 0.057}, "O": {"a": 0.079, "b": 0.079, "c": 0.08}}}, "structure": {"cell": {"a": 5.478, "b": 5.628, "c": 9.495, "beta": 125.02}, "sites": [["Ca", "4e", 0.2343, 0.0518, 0.7494], ["Rh", "2a", 0, 0, 0], ["Hf", "2d", 0.5, 0, 0.5], ["O", "4e", 0.1468, 0.2098, 0.4509], ["O", "4e", 0.243, 0.7041, 0.4481], ["O", "4e", 0.3386, 0.029, 0.2441]], "relaxed_in": "r²SCAN", "starting_structure": "a calculated one from the Alexandria database"}, "ground_state": {"method": "r²SCAN", "program": "dft", "energy_above_hull_meV_per_atom": 38, "magnetic_order": "ferromagnetic"}, "notes_on_the_results": {"notes": ["The zone's boundary is listed only where a wave doubles the cell. The softest mode there has 48% of its kinetic energy on Hf, 18% on O, 18% on Rh and 16% on Ca, and moves the atoms mostly along a. Hf moves furthest.", "It's calculated as a metal, without LO–TO splitting, so if the real crystal has a gap, the top of each band of modes may be too low.", "The forces are those of its calculated ferromagnetic order at 0 K."]}, "run_times": {"this_property": ["r²SCAN single point, 145 runs (spin-polarised): from 38 s (20 atoms, 192 k-points) to 5.3 min (40 atoms, 96 k-points) on 16 vCPUs, summing to 5.2 h.", "phonopy, phonon spectrum and thermal properties from given force constants (20 atoms): 2 s on 4 vCPUs (AMD EPYC).", "phonopy, phonon density of states from given force constants (20 atoms): 2 s on 4 vCPUs (AMD EPYC).", "phonopy, phonon dispersion from given force constants (20 atoms): 2 s on 4 vCPUs (AMD EPYC).", "Together these used 83 vCPU-hours."]}}